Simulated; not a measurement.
{"formula": "Sr2Rh3PtBi4", "space_group": "P-4m2", "property": "Bader charges", "method": {"name": "r²SCAN+rVV10, with Bader's analysis of the density", "program": "our DFT code", "known_error": "In our tests on over 100 crystals, our DFT code's and VASP's mean charges of an element differed by 0.01 e in the median, and by about 0.3 e at most, in perchlorates, where our DFT code's match a calculation with all the electrons."}, "notes": ["Sites are numbered by element in the order of the structure's list, and are given only where an element's atoms differ by 0.05 e or more.", "A Bader charge is not an oxidation state: in a salt it's usually smaller, and in an alloy it also counts how the atoms share the space.", "Our own script averages the atoms' charges, and gives any maximum of the density on a bond between two like atoms of a non-metal or metalloid to those atoms.", "Electrons between the atoms, as in an electride, count as an atom's unless the density has a maximum there.", "The values leave out spin–orbit coupling."], "structure": {"cell": {"a": 4.804, "c": 10.464}, "sites": [["Sr", "2g", 0, 0.5, 0.2438], ["Rh", "1a", 0, 0, 0], ["Rh", "2g", 0, 0.5, 0.6211], ["Pt", "1b", 0.5, 0.5, 0], ["Bi", "1c", 0.5, 0.5, 0.5], ["Bi", "1d", 0, 0, 0.5], ["Bi", "2g", 0, 0.5, 0.8743]], "relaxed_in": "r²SCAN+rVV10", "starting_structure": "a calculated one from the Alexandria database"}, "values": {"mean_charges_e": {"Sr": 1.43, "Rh": -0.76, "Pt": -0.96, "Bi": 0.1}, "charges_of_unlike_sites_e": {"Rh1": -0.62, "Rh2": -0.83, "Bi1": 0.04, "Bi2": 0.04, "Bi3": 0.15}, "mean_basin_volumes_Å3": {"Sr": 19.8, "Rh": 23.5, "Pt": 26.1, "Bi": 26.4}}, "ground_state": {"method": "r²SCAN+rVV10", "program": "our DFT code", "energy_above_hull_meV_per_atom": 60, "magnetic_order": "none"}, "run_times": {"this_property": ["Our DFT code, r²SCAN+rVV10 single point with Bader charges (10 atoms, 384 k-points): 50 s on 4 vCPUs (AMD EPYC)."]}}